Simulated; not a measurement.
{"material": "amorphous Ga₀.₆Ta₀.₄O₁.₉ on 4H-SiC", "family": "amorphous insulators on GaN and silicon carbide", "design": {"channel": "4H-SiC", "host": "Ga", "guest": "Ta", "share": 0.4, "nitrogen": 0}, "what": "band alignment of amorphous Ga₀.₆Ta₀.₄O₁.₉ on 4H-SiC(0001)", "method": "The line-up is the mean of 10 stacks in r²SCAN, and the insulator's edges are the median of 6 vibrating cells in dielectric-dependent PBE0. All were quenched with the learned potential PET-MAD. The channel's edges are HSE06's, with spin–orbit coupling. The code is our DFT code, but for the channel's lattice and spin–orbit shift and the permittivity, which are VASP's. The interfaces are abrupt, with no interlayer. A stack has a gap if r²SCAN gives it over 0.3 eV at its one k-point. The others are averaged in, and the barriers are unsound if they are the majority. The optical permittivity is from r²SCAN in VASP.", "check_against_measurements": {"summary": "Barriers for holes were compared with 18 photoemission values from three groups, mostly of simple oxides on GaN. A change of insulator within one group's values was 0.63 eV off, against 1.03 eV for predicting no change, but among the metal oxides alone it was hardly better than predicting no change. Barriers for electrons failed the same check (1.6 eV off, no better than no change), and oxynitrides, the interface's own dipole and the other properties are unchecked.", "properties": {"barrier for holes": {"bar": "missed, with an error in a change of 0.63 eV, where 0.5 was allowed and predicting no change gives 1.03", "least_change_taken_as_resolved": "0.65 eV"}}, "failed": {"barrier for electrons": "an error in a change of 1.63 eV, against a bar of 0.50 and 1.60 for predicting no change"}}, "known_limit": "Against 12 measured cases on GaN and SiC, ten of this method's conduction edges were within about 0.8 eV, as often high as low. MgO's was about 3 eV too low, and that of an oxide of Al and Ti 1.5 eV too high. So a change in the barrier for electrons between insulators was no better than predicting none.", "caveats": ["By our own rule, a cell is partly crystallised if its cations' strongest Bragg peak is over half a perfect crystal's. Glassy ones have 0.15 to 0.4 of it, and some lie between.", "The hybrid's gaps of these glasses can miss those of real films by about 2 eV either way. Silica's is 9.9 eV against a measured 8.9 (Afanas'ev and Stesmans, 2000), and MgO's barriers on GaN are 2.3 eV for holes and 0.1 for electrons, against a measured 1.2 and 2.8 (Supardan and colleagues, 2019)."], "percent_of_stacks_with_a_gap": 100.0, "channel_gap_ev": 3.137, "values": {"electron_barrier_ev": 0.299, "hole_barrier_ev": 2.455, "insulator_gap_ev": 5.891, "density_g_cm3": 5.78, "optical_permittivity": 3.45}, "standard_errors_of_sampling": {"electron_barrier_ev": 0.087, "hole_barrier_ev": 0.078, "insulator_gap_ev": 0.076, "density_g_cm3": 0.045, "optical_permittivity": 0.039}, "partly_crystallised_but_counted_with_the_rest": {"stacks": "0 of 10", "cells_of_the_glass": "0 of 6"}, "definitions": "The barrier for holes is the channel's valence edge less the insulator's, and that for electrons is the insulator's conduction edge less the channel's. By our own rule, the glass's valence edge passes over one filled level for every 20 anions, which in oxides usually puts it 0.2 to 0.7 eV under the highest, and with nitrogen can put it further. Its conduction edge passes over up to as many empty levels that are spread over fewer than ten atoms.", "run_times": ["r²SCAN and HSE06 on the channel's crystal in our DFT code (8 atoms): 8 s on 16 vCPUs (Intel Xeon).", "melt, quench and vibrations of the glass with PET-MAD, 6 runs (110 atoms): 1,133 to 1,298 s each on 4 vCPUs (Intel Xeon).", "r²SCAN relaxation of the glass in our DFT code, 6 runs (110 atoms): 248 to 396 s each on 16 vCPUs (AMD EPYC, Intel Xeon).", "levels of the glass in our DFT code, once with HSE06 and twice with dielectric-dependent PBE0, 6 runs (110 atoms): 344 to 570 s each on 16 vCPUs (AMD EPYC).", "melt and quench of the insulator on the channel with PET-MAD, 10 runs (284 atoms): 977 to 1,609 s each on 16 vCPUs (AMD EPYC, Intel Xeon).", "r²SCAN relaxation of the stack in our DFT code, 10 runs (380 atoms): 268 to 787 s each on 16 vCPUs (Intel Xeon)."]}